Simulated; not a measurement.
{"formula": "Ag2AuAsS4", "space_group": "I-4", "property": "lattice thermal conductivity", "of": {"temperature_K": 300}, "method": {"name": "harmonic phonons by finite displacements in r²SCAN", "program": "Our DFT code for the forces and phonopy 4.13 for the interpolation, with our own scripts for the force constants and sums", "known_error": "In our tests of r²SCAN, 11 of 136 crystals with a measured structure had an imaginary mode, and in 7 crystals whose lowest mode was at 20i to 73i cm⁻¹, VASP's lay within 9 cm⁻¹ of it."}, "notes": ["The values leave out spin–orbit coupling.", "The remaining notes are on the crystal's structure and ground state.", "The ground state's two gaps alone don't show whether spin–orbit coupling has inverted the bands.", "r²SCAN puts Cu's and Ag's filled d levels too high, so such a compound's gap is typically 0.6 to 1.1 eV too narrow, and can close."], "caution": "Some of these results are doubtful; see the notes after them.", "values": {"conductivity_W_per_m_K": null}, "structure": {"cell": {"a": 5.722, "c": 11.01}, "sites": [["Ag", "2a", 0, 0, 0], ["Ag", "2c", 0, 0.5, 0.25], ["Au", "2b", 0, 0, 0.5], ["As", "2d", 0, 0.5, 0.75], ["S", "8g", 0.2195, 0.2724, 0.6335]], "relaxed_in": "r²SCAN", "starting_structure": "a calculated one from the Alexandria database"}, "ground_state": {"method": "r²SCAN", "program": "our DFT code", "energy_above_hull_meV_per_atom": 93, "magnetic_order": "none"}, "notes_on_the_results": {"notes": ["No conductivity was calculated, since the Boltzmann equation needs every phonon to be real.", "With so small a gap the electrons are smeared by 0.15 eV, as a metal's are, which can put some of them across it.", "There are imaginary modes at 4 of the 4 wavevectors that were calculated. The lowest calculated mode is 40i cm⁻¹ at Γ. It has 54% of its kinetic energy on Au, 27% on Ag and 13% on S, and moves the atoms mostly perpendicular to c. So the crystal would distort at 0 K, unless zero-point motion prevents it. Heat can make such a structure stable, which harmonic phonons can't show."]}, "run_times": {"this_property": ["Our DFT code, r²SCAN single point (8 atoms, 576 k-points): 65 s on 4 vCPUs (Intel Xeon).", "Our DFT code, r²SCAN single point, 58 runs: from 17 s (8 atoms, 576 k-points) to 1.8 min (16 atoms, 288 k-points) on 16 vCPUs, summing to 54 min.", "phonopy, phonon spectrum and thermal properties from given force constants (8 atoms): 2 s on 4 vCPUs (AMD EPYC).", "phonopy, phonon density of states from given force constants (8 atoms): 2 s on 4 vCPUs (AMD EPYC).", "Together these used 14 vCPU-hours."]}}